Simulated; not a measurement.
{"formula": "RbTlCO3", "space_group": "C2/m", "property": "Bader charges", "method": {"name": "r²SCAN, with Bader's analysis of the density", "program": "our DFT code", "known_error": "In our tests on over 100 crystals, our DFT code's and VASP's mean charges of an element differed by 0.01 e in the median, and by about 0.3 e at most, in perchlorates, where our DFT code's match a calculation with all the electrons."}, "notes": ["Sites are numbered by element in the order of the structure's list, and are given only where an element's atoms differ by 0.05 e or more.", "A Bader charge is not an oxidation state: in a salt it's usually smaller, and in an alloy it also counts how the atoms share the space.", "Our own script averages the atoms' charges, and gives any maximum of the density on a bond between two like atoms of a non-metal or metalloid to those atoms.", "The values leave out spin–orbit coupling.", "The remaining notes are on the crystal's structure and ground state.", "The gap in r²SCAN is typically 20 to 30% too narrow, by our tests."], "values": {"mean_charges_e": {"Rb": 0.89, "Tl": 0.71, "C": 2.31, "O": -1.3}, "charges_of_unlike_sites_e": {"O1": -1.34, "O2": -1.28}, "mean_basin_volumes_Å3": {"Rb": 27.3, "Tl": 35.0, "C": 3.5, "O": 16.5}}, "structure": {"cell": {"a": 13.593, "b": 5.271, "c": 8.545, "beta": 129.35}, "sites": [["Rb", "4i", 0.09, 0, 0.4027], ["Tl", "4i", 0.3392, 0, 0.9438], ["C", "4i", 0.3354, 0, 0.2926], ["O", "4i", 0.2959, 0, 0.3929], ["O", "8j", 0.1446, 0.2885, 0.7626]], "relaxed_in": "r²SCAN", "starting_structure": "a calculated one, made by putting other elements into a structure from the Materials Project or the Crystallography Open Database and relaxing it with the learned potential PET-OMat"}, "ground_state": {"method": "r²SCAN", "program": "our DFT code", "energy_above_hull_meV_per_atom": 4, "magnetic_order": "none"}, "notes_on_the_results": {"notes": ["The basins leave out 3% of the cell, where the density is under 0.001 electrons per bohr³."]}, "run_times": {"this_property": ["Our DFT code, r²SCAN single point with Bader charges (12 atoms, 180 k-points): 37 s on 4 vCPUs (Intel Xeon)."]}}